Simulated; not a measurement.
{"material": "amorphous Sn₁₃Se₈₇", "family": "selector and phase-change alloys", "design": {"base": "Se", "second": "Sn", "second_percent": 13, "third": null, "third_percent": 0, "fourth": null, "fourth_percent": 0}, "nominal_atomic_percent": {"Se": 87.0, "Sn": 13.0}, "method": "One cell of this glass, which learned potentials quenched from the melt and DFT then relaxed. One cell's values scatter about the glass's. The melts were cooled under a load, which was chosen to bring six trial glasses near their measured densities. So fast a quench leaves more disorder than a real glass has, and the composition may really crystallise or unmix. VASP then calculated the cells in r²SCAN+rVV10 at one k-point, without spin. A cell counts as relaxed if no force is over 0.15 eV/Å. A learned potential proposes how the ions follow a strain or a field, and directions in which it slides are pinned. That can leave one cell's modulus a fifth too high. The moduli are Voigt's averages, an upper bound. Neighbours are counted within 0.4 Å of the sum of their covalent radii but not across four-membered rings, and their means are over the atoms. The mean bond length averages each kind of bond's median. The formation energy is from the elements' crystals and molecules, whose runs had their own cutoff and k-meshes, with no correction. The electrons' responses are plain r²SCAN's. The spectrum is of independent electrons on a finer mesh, with the empty bands raised by HSE06's shift. Tauc's line is fitted where α is 100,000 to 400,000 per cm. The index is at 1550 nm, from that spectrum alone. The index leaves out the defects' absorption, below the Tauc gap or under 0.25 eV in r²SCAN. A nearly gapless cell's index can be a fifth from the others'.", "check_against_measurements": {"summary": "Against measurements on chalcogenide films and glasses, this method's mean error, and its root-mean-square error in a change, were: density 3% low and 4% (32 cases, and 1 with no value); Young's modulus 14% low and 20% (32 cases); index 7% high and 11% (18 cases); dielectric constant κ 4% high and 24% (8 cases, and 2 with no value); Tauc gap 22% low and 29% (27 cases). Over amorphous materials of all sorts, they were 1% high and 2% for 50 bond lengths, and 1% high and 13% for 53 coordination numbers. Between like materials the Tauc gap did no better than predicting no change. There were too few cases to judge dielectric constant κ. No formation energy or thermal conductivity was compared.", "properties": {"density": {"bar": "met", "least_change_taken_as_resolved": "10%"}, "Young's modulus": {"bar": "missed, with an error in a change of 20%, against a bar of 13% and 44% for predicting no change", "least_change_taken_as_resolved": "22%"}, "refractive index": {"bar": "missed, with an error in a change of 11%, against a bar of 3.5% and 22% for predicting no change", "least_change_taken_as_resolved": "13%"}, "mean bond length": {"bar": "missed, with an error in a change of 2.7% among films, against a bar of 2% and 22% for predicting no change", "least_change_taken_as_resolved": "4%"}, "mean coordination number": {"bar": "missed, with an error in a change of 13% (15% among films), against a bar of 10% and 69% for predicting no change", "least_change_taken_as_resolved": "17%"}}, "failed": {"Tauc gap, between like materials": "an error in a change of 29%, against a bar of 9% and 24% for predicting no change"}}, "atoms_in_the_cell": {"Se": 87, "Sn": 13}, "density_g_per_cm3": 4.435, "youngs_modulus_gpa": 12.984, "mean_coordination": 2.28, "mean_bond_length_angstrom": 2.456, "formation_energy_ev_per_atom": -0.057, "static_dielectric_constant": 9.707, "refractive_index": 2.687, "tauc_gap_ev": 1.421, "bulk_modulus_gpa": 11.831, "shear_modulus_gpa": 4.929, "electronic_dielectric_constant": 7.031, "hse06_gap_between_levels_at_gamma_ev": 1.323, "failures": [], "structure_from_the_learned_potential": {"cubic_cell_side_angstrom": 14.531, "positions_angstrom": {"Se": [[11.502, 0.371, 6.251], [2.609, 8.76, 9.272], [8.614, 5.524, 10.485], [8.597, 13.281, 11.528], [0.218, 10.275, 3.031], [7.076, 8.754, 1.572], [5.602, 13.658, 14.336], [2.585, 4.998, 0.33], [8.037, 0.812, 10.723], [10.277, 7.343, 12.813], [8.611, 8.936, 12.465], [14.267, 4.86, 4.853], [2.949, 1.496, 13.218], [4.692, 5.522, 7.642], [8.055, 4.214, 8.613], [2.195, 12.6, 12.143], [2.414, 2.883, 6.569], [5.834, 13.39, 7.85], [12.918, 1.691, 9.689], [12.391, 8.233, 12.394], [12.209, 6.083, 9.478], [14.464, 6.905, 9.29], [13.011, 13.563, 0.076], [12.294, 7.089, 3.586], [9.156, 3.405, 1.331], [12.278, 13.173, 7.638], [12.372, 1.975, 13.703], [9.128, 3.037, 5.158], [4.791, 1.777, 11.816], [6.823, 2.773, 4.993], [10.867, 13.661, 12.121], [1.943, 13.617, 1.124], [5.518, 5.317, 12.462], [14.334, 12.683, 6.583], [3.896, 12.233, 10.478], [12.37, 9.044, 6.126], [8.797, 7.452, 7.319], [1.001, 13.967, 3.263], [9.645, 11.467, 8.286], [4.836, 8.912, 12.093], [5.427, 11.194, 11.864], [1.495, 0.256, 11.846], [14.374, 2.809, 14.479], [4.149, 0.373, 3.574], [5.654, 2.899, 0.643], [1.106, 10.434, 8.362], [1.125, 4.897, 9.269], [5.593, 1.193, 8.113], [6.909, 12.915, 5.799], [4.353, 10.555, 2.886], [11.218, 3.86, 12.817], [10.045, 2.918, 8.764], [12.095, 1.914, 3.158], [8.254, 6.646, 5.168], [7.735, 4.539, 12.411], [7.957, 8.643, 10.123], [13.694, 11.459, 11.219], [4.328, 8.613, 14.343], [5.593, 9.382, 6.365], [8.264, 14.43, 2.909], [10.001, 4.304, 3.312], [11.529, 11.361, 12.051], [8.908, 11.901, 0.339], [0.768, 1.346, 6.015], [11.651, 10.3, 0.957], [12.258, 5.75, 1.591], [7.054, 4.478, 1.629], [4.556, 3.893, 10.859], [7.601, 10.762, 9.267], [1.853, 7.779, 5.351], [11.437, 12.493, 3.699], [12.426, 4.431, 6.199], [13.515, 10.102, 9.214], [9.149, 0.78, 8.611], [3.354, 1.771, 8.444], [9.34, 14.166, 0.856], [1.331, 6.651, 13.785], [6.587, 11.792, 0.793], [1.842, 4.571, 2.498], [13.18, 8.818, 0.035], [0.386, 12.187, 0.135], [8.939, 10.166, 4.186], [2.813, 11.967, 6.116], [4.83, 6.308, 3.55], [2.019, 8.731, 0.156], [8.74, 7.137, 1.569], [0.776, 4.227, 11.526]], "Sn": [[3.686, 7.835, 7.108], [13.068, 14.198, 2.587], [6.32, 8.396, 4.082], [6.02, 0.651, 1.85], [10.513, 8.681, 2.641], [9.909, 9.657, 6.507], [13.12, 2.161, 7.178], [12.837, 3.998, 10.849], [13.226, 11.123, 4.873], [4.718, 12.596, 4.502], [13.813, 3.789, 2.388], [2.313, 10.081, 4.438], [6.01, 5.172, 5.479]]}}, "structure_relaxed_by_dft": {"cubic_cell_side_angstrom": 14.66, "positions_angstrom": {"Se": [[11.819, 0.474, 6.274], [2.675, 8.74, 9.13], [8.686, 5.586, 10.586], [9.512, 12.805, 11.122], [0.251, 10.223, 3.05], [6.841, 8.649, 1.775], [5.546, 13.538, 14.342], [2.654, 5.316, 0.388], [8.169, 14.645, 10.848], [10.358, 7.455, 12.934], [8.978, 9.292, 12.469], [14.379, 5.038, 4.817], [3.01, 1.524, 13.554], [4.837, 5.635, 7.946], [7.882, 4.196, 8.869], [1.949, 12.852, 12.401], [2.508, 2.947, 6.745], [5.632, 13.495, 7.926], [12.898, 1.816, 9.797], [12.565, 8.015, 12.493], [12.35, 6.1, 9.581], [14.655, 6.779, 9.289], [12.864, 13.897, 0.284], [12.32, 7.23, 3.375], [9.303, 3.31, 1.516], [12.487, 13.407, 7.719], [12.374, 2.065, 13.91], [9.485, 3.119, 5.364], [4.726, 1.884, 11.988], [7.209, 2.661, 5.612], [11.607, 13.75, 11.799], [1.696, 13.707, 1.335], [5.641, 5.457, 12.723], [14.492, 12.765, 6.648], [3.352, 12.431, 10.49], [12.479, 9.083, 5.916], [8.998, 7.623, 7.51], [0.772, 13.952, 3.51], [9.84, 11.56, 8.202], [4.818, 9.268, 11.905], [5.266, 11.543, 11.469], [1.379, 0.445, 12.246], [14.408, 2.85, 0.052], [4.03, 0.42, 3.486], [5.822, 2.768, 0.444], [1.063, 10.245, 8.135], [1.12, 4.737, 9.503], [5.505, 1.191, 8.343], [6.786, 13.173, 5.905], [4.399, 10.819, 2.787], [11.279, 4.009, 13.016], [9.779, 2.721, 8.9], [12.152, 2.085, 3.277], [8.516, 6.572, 5.427], [7.834, 4.663, 12.574], [8.175, 8.808, 10.221], [14.311, 11.292, 10.854], [4.495, 9.062, 14.195], [5.694, 9.405, 6.34], [7.977, 14.639, 3.028], [9.862, 4.472, 3.453], [12.524, 11.633, 12.281], [9.14, 12.427, 0.272], [0.772, 1.501, 6.165], [11.474, 10.307, 0.665], [12.362, 5.835, 1.406], [7.04, 4.073, 1.914], [4.498, 4.063, 11.179], [7.792, 10.857, 9.184], [2.066, 7.802, 5.154], [11.507, 12.572, 3.805], [12.647, 4.671, 6.34], [13.62, 9.812, 9.034], [8.802, 0.641, 8.644], [3.293, 1.842, 8.684], [9.335, 0.01, 1.128], [1.448, 6.993, 13.984], [6.905, 11.877, 0.656], [1.806, 4.719, 2.501], [13.229, 8.945, 14.648], [0.062, 12.425, 0.309], [8.917, 10.113, 4.138], [2.864, 12.034, 6.082], [5.118, 5.986, 3.925], [2.218, 9.113, 0.095], [8.581, 7.129, 1.448], [0.677, 4.257, 11.805]], "Sn": [[3.789, 7.804, 7.01], [13.017, 14.437, 2.789], [6.577, 8.137, 4.302], [5.848, 0.504, 1.67], [10.42, 8.682, 2.434], [10.067, 9.734, 6.412], [13.284, 2.369, 7.309], [12.902, 4.068, 11.058], [13.41, 11.252, 4.843], [4.686, 12.798, 4.441], [13.872, 3.952, 2.403], [2.433, 10.185, 4.343], [6.329, 5.056, 5.947]]}}, "run_times": ["melt and quench on a learned NEP in LAMMPS, and an anneal on PET-MAD-S 1.6, 6 runs (100 atoms): 993 to 1,337 s each on 4 vCPUs (AMD EPYC, Intel Xeon).", "r²SCAN+rVV10 relaxation in VASP, 6 runs (100 atoms): 305 to 1,516 s each on 16 vCPUs (AMD EPYC, Intel Xeon).", "r²SCAN response to a field in VASP, with no result: 118 s on 16 vCPUs (AMD EPYC).", "r²SCAN+rVV10 elastic constants in VASP, 6 runs (100 atoms): 711 to 1,106 s each on 16 vCPUs (AMD EPYC, Intel Xeon).", "HSE06 levels in VASP, 4 runs (100 atoms): 170 to 297 s each on 16 vCPUs (AMD EPYC, Intel Xeon).", "r²SCAN optical spectrum in VASP, 4 runs (100 atoms): 382 to 785 s each on 16 vCPUs (AMD EPYC).", "r²SCAN response to a field in VASP, 3 runs (100 atoms): 1,708 to 2,607 s each on 16 vCPUs (AMD EPYC).", "r²SCAN+rVV10 force constants in VASP, 3 runs (100 atoms): 370 to 647 s each on 16 vCPUs (AMD EPYC)."]}